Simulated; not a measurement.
{"formula": "C4H10CaN2O5", "space_group": "P-1", "property": "phonon spectrum", "method": {"name": "harmonic phonons by finite displacements in r²SCAN+rVV10", "program": "Our DFT code for the forces and phonopy 4.13 for the interpolation, with our own scripts for the force constants and sums", "known_error": "In our tests of r²SCAN, 11 of 136 crystals with a measured structure had an imaginary mode, and in 7 crystals whose lowest mode was at 20i to 73i cm⁻¹, VASP's lay within 9 cm⁻¹ of it."}, "notes": ["The force constants are from frozen waves at 8 distinct wavevectors, on a superlattice that is at least 12 Å across.", "The LO–TO splitting is from Born charges and ε∞ found by perturbation theory in our DFT code with r²SCAN.", "The optical frequencies at Γ are without the shift of the longitudinal modes.", "The zone's boundary is listed only where a wave doubles the cell.", "The dispersion's lines are in the reciprocal axes of the conventional cell, and run from Γ up to the wave that doubles the primitive cell. A point with * is interpolated, which is least sure for the lowest branches, and can make a real mode imaginary. At ζ = 0 the longitudinal modes have their shift for that direction. Only the lowest and the highest modes are listed, and … stands for the rest.", "A negative frequency is an imaginary one.", "Wavevectors q are in the reciprocal axes of the conventional cell.", "The remaining notes are on the crystal's structure and ground state.", "The gap in r²SCAN+rVV10 is typically 20 to 30% too narrow, by our tests."], "caution": "Some of these results are doubtful; see the notes after them.", "structure": {"cell": {"a": 6.417, "b": 7.662, "c": 8.013, "alpha": 79.03, "beta": 80.83, "gamma": 72.04}, "sites": [["Ca", "2i", 0.1861, 0.1227, 0.0542], ["C", "2i", 0.015, 0.815, 0.3429], ["C", "2i", 0.2055, 0.8171, 0.4339], ["C", "2i", 0.3928, 0.7367, 0.8728], ["C", "2i", 0.4149, 0.3907, 0.225], ["O", "2i", -0.0034, 0.1083, 0.8104], ["O", "2i", 0.1173, 0.2693, 0.5716], ["O", "2i", 0.208, 0.7055, 0.8827], ["O", "2i", 0.2614, 0.3533, 0.8231], ["O", "2i", 0.4274, 0.8649, 0.9315], ["N", "2i", 0.1971, 0.3823, 0.2026], ["N", "2i", 0.3203, 0.951, 0.3446], ["H", "2i", 0.1195, 0.5019, 0.1305], ["H", "2i", 0.1084, 0.3767, 0.3199], ["H", "2i", 0.1426, 0.839, 0.5657], ["H", "2i", 0.2089, 0.343, 0.7166], ["H", "2i", 0.24, 0.4845, 0.8299], ["H", "2i", 0.3159, 0.6751, 0.4431], ["H", "2i", 0.3104, 0.0477, 0.4187], ["H", "2i", 0.4302, 0.5317, 0.1921], ["H", "2i", 0.4426, 0.3471, 0.3601], ["H", "2i", 0.4817, 0.8878, 0.3123]], "relaxed_in": "r²SCAN+rVV10", "starting_structure": "a measured one from the Crystallography Open Database"}, "values": {"has_imaginary_modes": true, "most_imaginary_frequency_cm-1": -36, "most_imaginary_at": "q = (1/2, 1/2, 0)", "highest_frequency_cm-1": 3559, "optical_frequencies_at_gamma_cm-1": [59, 61, 84, 102, 111, 113, 120, 126, 133, 134, 139, 139, 154, 157, 160, 162, 172, 172, 177, 178, 186, 195, 196, 203, 208, 209, 210, 231, 232, 241, 241, 266, 282, 285, 303, 313, 317, 371, 372, 384, 394, 398, 401, 495, 501, 532, 539, 540, 541, 566, 569, 571, 575, 696, 702, 715, 715, 754, 763, 828, 832, 880, 880, 911, 914, 925, 932, 936, 946, 948, 959, 962, 962, 1043, 1052, 1108, 1111, 1144, 1148, 1190, 1193, 1221, 1222, 1331, 1332, 1347, 1349, 1357, 1358, 1377, 1384, 1411, 1412, 1415, 1419, 1450, 1457, 1459, 1462, 1561, 1572, 1577, 1598, 1602, 1621, 1639, 1644, 1661, 1666, 3009, 3010, 3013, 3013, 3057, 3060, 3067, 3068, 3190, 3193, 3351, 3357, 3413, 3413, 3465, 3467, 3524, 3525, 3555, 3556], "highest_longitudinal_frequency_at_gamma_cm-1": 3559, "frequencies_at_zone_boundary_cm-1": {"q = (1/2, 1/2, 0)": [-36, 45, 68, 70, 89, 96, 100, 106, 114, 118, 120, 129, 140, 141, 144, 152, 152, 158, 169, 173, 178, 186, 191, 191, 193, 200, 204, 211, 216, 220, 232, 234, 245, 248, 270, 277, 291, 297, 316, 318, 370, 372, 386, 393, 399, 403, 497, 498, 532, 534, 538, 541, 566, 570, 571, 576, 699, 702, 712, 713, 756, 757, 838, 846, 888, 890, 909, 910, 913, 914, 936, 941, 949, 954, 972, 976, 1048, 1053, 1107, 1113, 1146, 1155, 1187, 1195, 1222, 1224, 1334, 1335, 1353, 1354, 1357, 1360, 1374, 1379, 1413, 1416, 1417, 1422, 1449, 1456, 1462, 1463, 1572, 1580, 1584, 1585, 1626, 1626, 1640, 1646, 1656, 1669, 3009, 3011, 3013, 3013, 3057, 3060, 3067, 3068, 3193, 3195, 3358, 3359, 3413, 3414, 3466, 3467, 3524, 3525, 3555, 3556], "q = (1/2, 1/2, 1/2)": [-20, 25, 82, 85, 94, 100, 102, 107, 113, 118, 124, 126, 129, 145, 148, 150, 151, 162, 169, 173, 180, 184, 188, 192, 196, 198, 205, 212, 213, 217, 223, 242, 246, 247, 265, 281, 291, 295, 315, 320, 369, 372, 388, 391, 399, 402, 498, 506, 534, 534, 536, 539, 566, 568, 574, 574, 699, 702, 711, 713, 754, 756, 841, 846, 887, 892, 908, 908, 912, 914, 939, 939, 949, 953, 970, 977, 1043, 1057, 1107, 1113, 1148, 1154, 1188, 1195, 1222, 1224, 1334, 1335, 1352, 1355, 1358, 1359, 1374, 1379, 1413, 1415, 1418, 1421, 1450, 1456, 1462, 1463, 1562, 1568, 1597, 1608, 1615, 1627, 1635, 1649, 1654, 1661, 3009, 3010, 3013, 3014, 3057, 3060, 3067, 3068, 3195, 3199, 3356, 3360, 3413, 3414, 3466, 3468, 3523, 3525, 3555, 3556], "q = (1/2, 0, 0)": [-19, 46, 67, 74, 86, 90, 110, 111, 117, 121, 129, 137, 137, 143, 144, 146, 149, 158, 160, 167, 171, 175, 189, 190, 198, 198, 206, 211, 218, 218, 232, 235, 250, 251, 273, 283, 290, 292, 310, 321, 370, 372, 384, 393, 401, 403, 491, 500, 528, 532, 536, 549, 566, 568, 574, 575, 702, 703, 711, 713, 752, 754, 840, 846, 885, 893, 908, 909, 913, 915, 942, 945, 950, 951, 969, 972, 1046, 1052, 1108, 1112, 1146, 1155, 1187, 1195, 1222, 1224, 1336, 1336, 1352, 1356, 1358, 1358, 1374, 1378, 1411, 1414, 1420, 1425, 1451, 1455, 1458, 1466, 1563, 1580, 1588, 1603, 1603, 1629, 1633, 1641, 1661, 1667, 3009, 3011, 3013, 3013, 3057, 3060, 3067, 3068, 3192, 3196, 3354, 3354, 3413, 3413, 3466, 3467, 3524, 3525, 3555, 3557], "q = (1/2, 0, 1/2)": [21, 37, 74, 92, 93, 98, 106, 111, 115, 120, 130, 134, 135, 140, 143, 147, 148, 156, 158, 170, 176, 178, 188, 190, 198, 198, 202, 205, 217, 228, 228, 241, 247, 250, 263, 282, 291, 297, 311, 321, 372, 374, 385, 392, 399, 400, 500, 501, 530, 530, 542, 544, 566, 570, 570, 576, 702, 704, 711, 711, 750, 754, 839, 845, 890, 890, 909, 910, 913, 916, 940, 946, 950, 952, 970, 971, 1042, 1056, 1108, 1112, 1148, 1154, 1187, 1195, 1221, 1224, 1335, 1336, 1353, 1354, 1358, 1360, 1374, 1379, 1411, 1417, 1418, 1421, 1451, 1455, 1458, 1464, 1573, 1584, 1588, 1589, 1615, 1623, 1629, 1647, 1655, 1663, 3009, 3011, 3013, 3013, 3056, 3060, 3067, 3068, 3192, 3202, 3353, 3355, 3413, 3414, 3466, 3467, 3524, 3525, 3555, 3556], "q = (0, 0, 1/2)": [31, 44, 51, 72, 73, 89, 95, 106, 107, 122, 127, 127, 136, 140, 147, 151, 152, 160, 165, 172, 172, 179, 184, 186, 192, 194, 205, 210, 212, 212, 226, 232, 239, 241, 274, 286, 296, 300, 317, 321, 367, 371, 390, 392, 398, 401, 502, 521, 533, 536, 541, 541, 565, 568, 573, 578, 701, 701, 715, 715, 758, 761, 829, 832, 878, 882, 913, 914, 925, 931, 940, 942, 955, 956, 962, 963, 1044, 1052, 1109, 1111, 1143, 1150, 1189, 1193, 1221, 1222, 1332, 1332, 1348, 1349, 1357, 1358, 1376, 1384, 1411, 1414, 1419, 1420, 1451, 1457, 1460, 1462, 1568, 1580, 1591, 1596, 1614, 1614, 1642, 1646, 1658, 1660, 3009, 3011, 3013, 3013, 3057, 3060, 3067, 3068, 3196, 3202, 3352, 3356, 3414, 3416, 3466, 3467, 3524, 3526, 3555, 3556], "q = (0, 1/2, 0)": [40, 51, 52, 76, 82, 83, 95, 106, 106, 116, 120, 122, 126, 138, 139, 144, 152, 154, 166, 170, 172, 179, 189, 191, 191, 195, 203, 207, 214, 224, 227, 235, 243, 244, 260, 287, 290, 302, 317, 323, 371, 373, 389, 392, 394, 416, 495, 504, 532, 538, 541, 543, 565, 567, 573, 574, 701, 702, 713, 717, 763, 763, 830, 834, 881, 882, 914, 914, 925, 934, 938, 940, 951, 952, 965, 965, 1045, 1052, 1108, 1111, 1145, 1149, 1189, 1194, 1221, 1222, 1330, 1333, 1346, 1351, 1357, 1359, 1377, 1384, 1409, 1414, 1416, 1422, 1450, 1454, 1459, 1464, 1569, 1576, 1584, 1599, 1604, 1632, 1638, 1638, 1667, 1668, 3009, 3011, 3013, 3013, 3056, 3060, 3067, 3068, 3193, 3193, 3352, 3377, 3413, 3413, 3465, 3467, 3524, 3527, 3555, 3557], "q = (0, 1/2, 1/2)": [54, 59, 69, 70, 84, 88, 97, 98, 116, 117, 125, 128, 129, 136, 137, 145, 151, 152, 161, 168, 177, 179, 185, 193, 194, 195, 199, 208, 211, 220, 225, 230, 243, 245, 267, 283, 292, 306, 320, 320, 368, 372, 388, 392, 393, 410, 504, 508, 533, 535, 542, 543, 566, 567, 567, 578, 698, 706, 713, 717, 756, 767, 831, 834, 881, 882, 914, 915, 924, 934, 936, 942, 944, 953, 966, 966, 1044, 1053, 1108, 1111, 1144, 1150, 1189, 1194, 1221, 1221, 1329, 1334, 1348, 1349, 1357, 1358, 1377, 1384, 1410, 1414, 1415, 1425, 1450, 1455, 1460, 1464, 1560, 1580, 1590, 1602, 1618, 1618, 1639, 1641, 1661, 1662, 3009, 3011, 3013, 3013, 3056, 3060, 3067, 3068, 3190, 3205, 3356, 3364, 3414, 3416, 3466, 3467, 3523, 3525, 3555, 3557]}, "dispersion_cm-1": {"(ζ, 0, 0)": {"ζ = 0": [0, 0, 0, 59, 62, 84, 102, 111, 113, 120, 126, 134, 135, 139, 139, 154, 158, "…", 3467, 3524, 3525, 3555, 3558], "ζ = 1/4*": [29, 35, 50, 58, 79, 95, 96, 112, 117, 121, 127, 133, 135, 136, 143, "…", 3467, 3524, 3525, 3555, 3557], "ζ = 1/2": [-19, 46, 67, 74, 86, 90, 110, 111, 117, 121, 129, 137, 137, 143, 144, 146, "…", 3467, 3524, 3525, 3555, 3557]}, "(0, ζ, 0)": {"ζ = 0": [0, 0, 0, 59, 62, 84, 102, 111, 114, 120, 126, 134, 134, 139, 144, 154, 160, "…", 3467, 3524, 3527, 3555, 3557], "ζ = 1/4*": [23, 34, 51, 58, 65, 92, 99, 104, 109, 116, 122, 130, 133, 137, 147, "…", 3467, 3524, 3527, 3555, 3557], "ζ = 1/2": [40, 51, 52, 76, 82, 83, 95, 106, 106, 116, 120, 122, 126, 138, 139, "…", 3467, 3524, 3527, 3555, 3557]}, "(0, 0, ζ)": {"ζ = 0": [0, 0, 0, 59, 62, 84, 102, 111, 114, 120, 126, 134, 134, 139, 139, 154, 158, "…", 3467, 3524, 3526, 3555, 3557], "ζ = 1/4*": [19, 28, 46, 58, 68, 87, 100, 109, 110, 120, 127, 130, 135, 138, 145, "…", 3467, 3524, 3526, 3555, 3557], "ζ = 1/2": [31, 44, 51, 72, 73, 89, 95, 106, 107, 122, 127, 127, 136, 140, 147, 151, "…", 3467, 3524, 3526, 3555, 3557]}}, "density_of_states": {"bin_width_cm-1": 200, "percent_of_modes": [19, 15, 8, 5, 11, 6, 8, 9, 5, 0, 0, 0, 0, 0, 0, 7, 2, 6], "percent_imaginary": 0.2}, "mean_frequency_cm-1": null, "zero_point_energy_meV_per_atom": null, "vibrational_entropy_J_per_K_mol_atoms": null, "isochoric_heat_capacity_J_per_K_mol_atoms": null}, "ground_state": {"method": "r²SCAN+rVV10", "program": "our DFT code", "energy_above_hull_meV_per_atom": 86, "magnetic_order": "none"}, "notes_on_the_results": {"notes": ["There are imaginary modes at 3 of the 8 wavevectors that were calculated. The lowest calculated mode is 36i cm⁻¹ at q = (1/2, 1/2, 0). It has 45% of its kinetic energy on O, 18% on C, 17% on N and 17% on H. H moves furthest. So the crystal would distort at 0 K, unless zero-point motion prevents it. Heat can make such a structure stable, which harmonic phonons can't show.", "The sums over the modes don't count as values, since they need every mode to be real. With every imaginary mode, which is 0.2% of all, taken as a real one of the same size, the sums over the zone give a mean frequency of 1115 cm⁻¹, a zero-point energy of 207.4 meV per atom, and at 298 K an entropy of 11.6 and a heat capacity of 10.6 J/(K·mol of atoms). The lowest gap in the spectrum runs from 324 to 367 cm⁻¹.", "The remaining notes are on the crystal's structure and ground state.", "Its volume ends 7% smaller than in the measured structure from which it began. The calculation leaves out thermal and zero-point expansion."]}, "run_times": {"this_property": ["Our DFT code, r²SCAN+rVV10 single point, 595 runs: from 5 s (44 atoms, 32 k-points) to 51 s (88 atoms, 16 k-points) on 16 vCPUs, summing to 3.0 h.", "Our DFT code, r²SCAN DFPT permittivity and Born charges with their ground state (44 atoms, 36 k-points, further k-points of its own for the field's response): 21 s on 16 vCPUs (AMD EPYC).", "phonopy, phonon spectrum and thermal properties from given force constants (44 atoms): 31 s on 4 vCPUs (AMD EPYC).", "phonopy, phonon density of states from given force constants (44 atoms): 10 s on 4 vCPUs (AMD EPYC).", "phonopy, phonon dispersion from given force constants (44 atoms): 3 s on 4 vCPUs (AMD EPYC).", "Together these used 48 vCPU-hours."]}}